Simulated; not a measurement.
{"molecule": "HfCl2(OMe)", "what": "The cross section and rate for the ionisation of dichloro(methoxo)hafnium by electrons, with its polarisability, in the gas", "formula": "CH3Cl2HfO", "ligands": {"OMe": "methoxo"}, "about": "Each species is calculated as one molecule in vacuum, in its lowest form found. Molecules are chosen to fill series, and some have never been made.", "series": ["The ions of MCl2(OMe), in the gas", "The ions of Hf(OMe)X2, in the gas", "The ions of HfCl2X, in the gas", "The ions of HfClₙ(OMe), in the gas", "The ions of HfCl₃₋ₙ(OMe)ₙ, in the gas", "The ions of HfCl2(OMe)ₙ, in the gas"], "method": {"structure": "The lowest form found of the neutral, a doublet, from starts that the learned potential OrbMol-v2 proposed. It was relaxed in ωB97X-D3(BJ), in PySCF.", "cross_section": "The binary-encounter-Bethe (BEB) model of Kim and Rudd (Phys. Rev. A 50, 3954), a formula with no fitted constant, on the binding and kinetic energies of Hartree–Fock orbitals from PySCF 2.15.1. Those are in def2-TZVP. The level with the largest share (100%) of the orbital that ωB97X-D3(BJ)'s ion lacks is moved to ωB97M-V's vertical ionisation energy, as is any that lies above that, and the others keep Hartree–Fock's energies, which are often too deep. The rates depend strongly on those levels, so they're rougher than the peak. It's the total over all the ions that a collision gives, but leaves out excitation followed by autoionisation. Orbitals of like energies are listed together. Atoms beyond Ne have that basis uncontracted, and SBKJC core potentials, after Huo and Kim (Chem. Phys. Lett. 319, 576). Ionisation from those cores is left out.", "on_G₀W₀'s_levels": "The same sum, on ωB97X-D3(BJ)'s orbitals in that basis, with their binding energies from PySCF's G₀W₀ (density-fitted, by analytic continuation), and with no level moved. Each estimates a band of the photoelectron spectrum, without spin–orbit coupling, though beyond about 20 eV a real band often breaks up into satellites. Levels that DFT puts deeper than 40 eV only keep DFT's energies, and are marked so. A level's make-up is Löwdin's, in the free atoms' orbitals. Each spin has levels of its own, which only roughly stand for the ion's multiplets.", "dipole_and_polarisability": "ωB97M-V without its VV10 term, in PySCF, with all electrons in x2c-TZVPPall and diffuse functions. The polarisability is the electronic part alone, from the dipole in small static fields."}, "checks_against_measurements": ["On 1 measured peak cross section of a transition metal's compound, BEB on Hartree–Fock's levels is off by 0.30 Å² (2.0%), but that is too few to judge. BEB on G₀W₀'s levels is off by 9.7%.", "The rates, and the cross sections away from the peak, aren't checked.", "On 23 measured first photoelectron bands of transition metals' compounds (mostly closed shells), G₀W₀ is off by a mean of 0.25 eV (2.6%) and at most 0.7 eV, which passes the limit of 5% that was set beforehand. Their deeper levels aren't checked.", "On 16 measured polarisabilities (of hydrides, halides, three metallocenes and OsO4), ωB97M-V is off by a mean of 0.31 Å³ (3.6%), which passes the limit of 6% that was set beforehand, as do its trends. It had no case like this one, so this counts as unchecked."], "vertical_ionisation_energy_eV": {"ωB97M-V": 7.38, "PBE0-D3(BJ)": 7.41, "r²SCAN-D4": 7.46, "B2GP-PLYP-D3(BJ)": 7.34, "CCSD(T)": 7.36}, "Hartree–Fock_orbitals_[binding_eV,kinetic_eV,electrons]": [[8.3, 25.5, 1, "moved to the ionisation energy"], [12.4, 29.5, 2], [12.7, 24.2, 3], [12.8, 22.1, 3], [12.8, 37.2, 2], [13.0, 46.5, 2], [13.8, 30.5, 2], [14.2, 24.5, 2], [17.5, 35.1, 4], [17.6, 52.1, 2], [25.3, 44.3, 2], [28.9, 15.7, 4], [36.1, 71.3, 2], [44.6, 44.5, 1], [46.0, 42.9, 4], [46.5, 43.2, 1], [82.3, 33.1, 2], [307.3, 436.0, 2], [559.7, 794.4, 2]], "BEB_cross_section_Å²": {"8 eV": 0.0972, "10 eV": 0.417, "12 eV": 0.691, "15 eV": 2.2, "20 eV": 5.49, "30 eV": 9.94, "50 eV": 13.5, "70 eV": 14.3, "100 eV": 13.9, "200 eV": 11.1, "500 eV": 6.51, "1000 eV": 3.95}, "its_peak": {"eV": 74, "Å²": 14.3}, "BEB_rate_coefficient_for_Maxwellian_electrons_m³_per_s": {"kT = 2 eV": {"value": 5.4e-16, "with_the_methods'_highest_and_lowest_ionisation_energies": [5.2e-16, 5.5e-16]}, "kT = 3 eV": {"value": 3.5e-15, "with_the_methods'_highest_and_lowest_ionisation_energies": [3.4e-15, 3.5e-15]}, "kT = 5 eV": {"value": 2e-14, "with_the_methods'_highest_and_lowest_ionisation_energies": [2e-14, 2e-14]}, "kT = 10 eV": {"value": 1e-13, "with_the_methods'_highest_and_lowest_ionisation_energies": [1e-13, 1e-13]}}, "on_G₀W₀'s_levels": {"G₀W₀_levels_[binding_eV,kinetic_eV,electrons,make-up]": [[7.4, 25.1, 1, "64% Hf 5d, 33% Hf 6s"], [11.5, 41.1, 2, "47% Cl 3p, 38% O 2p"], [11.7, 40.6, 1, "40% Cl 3p, 40% O 2p"], [11.7, 40.9, 1, "41% O 2p, 38% Cl 3p"], [12.0, 31.8, 4, "65% Cl 3p"], [12.1, 22.5, 4, "89% Cl 3p"], [12.8, 29.3, 2, "66% Cl 3p"], [13.3, 24.7, 2, "82% Cl 3p"], [16.2, 33.9, 4, "46% C 2p, 26% O 2p"], [16.3, 53.2, 2, "53% O 2p, 22% C 2p"], [22.7, 46.4, 2, "36% C 2s, 31% H 1s"], [24.4, 15.7, 4, "90% Cl 3s"], [31.0, 71.7, 2, "63% O 2s"], [41.5, 43.4, 3, "99% Hf 5p", "DFT's"], [42.0, 42.9, 3, "95% Hf 5p", "DFT's"], [73.9, 33.6, 2, "98% Hf 5s", "DFT's"], [281.3, 435.6, 2, "99% C 1s", "DFT's"], [523.6, 793.8, 2, "100% O 1s", "DFT's"]], "BEB_cross_section_Å²": {"8 eV": 0.101, "10 eV": 0.424, "12 eV": 0.767, "15 eV": 2.97, "20 eV": 6.71, "30 eV": 11.6, "50 eV": 15.4, "70 eV": 16.2, "100 eV": 15.6, "200 eV": 12.3, "500 eV": 7.16, "1000 eV": 4.32}, "its_peak": {"eV": 71, "Å²": 16.2}, "BEB_rate_coefficient_for_Maxwellian_electrons_m³_per_s": {"kT = 2 eV": 6.5e-16, "kT = 3 eV": 4.3e-15, "kT = 5 eV": 2.5e-14, "kT = 10 eV": 1.2e-13}, "agreement": "Its first level, at 7.37 eV, is within 1% of ωB97M-V's vertical ionisation energy without its spin–orbit shift. Its peak is 13% above that on Hartree–Fock's levels, and its rate at kT = 3 eV is 23% above theirs."}, "in_ωB97M-V": {"dipole_moment_D": 3.15, "mean_polarisability_Å³": 13.6}, "atoms_in_ωB97X-D3(BJ)_Å": "Hf 0.000 0.000 0.000; Cl -0.604 -0.506 -2.216; Cl -1.544 0.240 1.757; C 3.199 0.357 0.699; O 1.834 0.211 0.395; H 3.504 1.394 0.538; H 3.377 0.090 1.744; H 3.794 -0.295 0.056", "run_times": ["ωB97X-D3(BJ) relaxations of a neutral species, with its vibrations, and its single points in four functionals and with spin–orbit coupling, and its ions at that structure, its Hartree–Fock orbitals and its dipole in small fields, in PySCF (8 atoms): 663 s on 8 vCPUs (AMD EPYC).", "ωB97X-D3(BJ) single points of a neutral and its cation, with the neutral's Hartree–Fock orbitals and G0W0 levels, in PySCF (8 atoms): 88 s on 4 vCPUs (Intel Xeon)."]}